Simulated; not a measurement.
{"formula": "ScAuGa", "space_group": "P-62m", "property": "relaxed structure and formation energy", "method": {"name": "r²SCAN", "program": "our DFT code", "known_error": "On alloys and other crystals with few anions or none in our tests, it missed measured formation enthalpies by 0.05 eV per atom and volumes by 1.5% on average. Its competing phases and elements may have used any of our builds. Put on one zero, their energies agreed within 0.13 meV per atom in nine of ten, but about one magnetic run in fifty ended in another state."}, "notes": ["A learned potential took the relaxation's first steps, and DFT finished it. No distortion of lower symmetry was looked for, except any that an order of spins or orbitals brings, so the crystal may be unstable against one.", "The values with spin–orbit coupling rest on a further run, with no atom moved. All the others leave it out. In our tests on six compounds, our DFT code and VASP differed by 0.01 eV per atom on average in the coupling's effect on the formation energy.", "The hull is built from a list of measured and predicted phases of these elements, in the same method. Most of those were relaxed by a learned potential and then loosely by DFT, which in a few left the potential's cell as it was.", "In our tests the cohesive energies of 22 transition metals missed by 0.4 eV per atom on average, and a compound carries its elements' errors in proportion.", "The states at the Fermi level are averaged over about 0.1 eV.", "A label such as Au1 counts that element's sites, in the structure's order.", "The formation energy is relative to hcp Sc (ferromagnetic in r²SCAN, unlike the real metal; the moments lower that metal by about 40 meV per Sc atom), fcc Au and α-Ga."], "structure": {"cell": {"a": 7.295, "c": 3.554}, "sites": [["Sc", "3f", 0.393, 0, 0], ["Au", "1a", 0, 0, 0], ["Au", "2d", "1/3", "2/3", 0.5], ["Ga", "3g", 0.728, 0, 0.5]], "relaxed_in": "r²SCAN", "before_relaxation": {"source": "a calculated one from the Open Quantum Materials Database", "space_group": "P-62m", "cell": {"a": 7.381, "c": 3.545}, "sites": [["Sc", "3f", 0.3901, 0, 0], ["Au", "1a", 0, 0, 0], ["Au", "2d", "1/3", "2/3", 0.5], ["Ga", "3g", 0.7255, 0, 0.5]]}}, "values": {"formation_energy_eV_per_atom": -0.795, "energy_above_hull_meV_per_atom": 10, "cohesive_energy_eV_per_atom": 4.23, "band_gap_eV": 0.0, "states_at_fermi_level_per_eV_per_atom": 0.22, "unenhanced_sommerfeld_coefficient_mJ_per_K2_per_mol_of_atoms": 0.52, "density_g_per_cm3": 9.48, "volume_Å3_per_atom": 18.2, "magnetic_order": "none", "formation_energy_with_spin_orbit_eV_per_atom": -0.828, "band_gap_with_spin_orbit_eV": 0.0, "states_at_fermi_level_with_spin_orbit_per_eV_per_atom": 0.23, "dimensions_of_bonding": 3, "is_polar": false, "nearest_neighbours_Å": {"Au–Ga": 2.66, "Sc–Au": 2.86}, "neighbours": {"Sc": "5 Au (4 at 2.86 and 1 at 2.87 Å), 6 Ga (2 at 3.02 and 4 at 3.10 Å) and 2 Sc at 3.55 Å", "Au1": "6 Ga at 2.66 Å and 3 Sc at 2.87 Å", "Au2": "3 Ga at 2.68 Å and 6 Sc at 2.86 Å", "Ga": "4 Au (2 at 2.66 and 2 at 2.68 Å) and 6 Sc (2 at 3.02 and 4 at 3.10 Å)"}, "shortest_distances_of_other_pairs_Å": {"Ga–Ga": 3.44, "Au–Au": 3.55}, "lowest_mixture_of_other_formulas": [{"formula": "Sc2AuGa3", "space_group": "P3m1", "share_of_atoms": 0.667, "formation_energy_eV_per_atom": -0.734, "structure_is_by_analogy": true}, {"formula": "ScAu2", "space_group": "I4/mmm", "share_of_atoms": 0.333, "formation_energy_eV_per_atom": -0.874, "structure_is_from": "the Materials Project"}], "energy_above_that_mixture_meV_per_atom": -15}, "notes_on_the_results": {"notes": ["The crystal lies 10 meV per atom above another structure of this formula, one built by analogy with a form of ScCuGa, in space group Imm2. That structure has a formation energy of −0.805 eV per atom and 18.3 Å³ per atom, and is listed with 18 atoms in its primitive cell. On its own mesh of k-points, that structure's gap is zero in r²SCAN.", "No lower state came from starting with parallel spins."]}, "run_times": {"relaxation_and_ground_state": ["The learned potential PET-MAD, first guess at the structure, which DFT may not use (9 atoms): 12 s on 4 vCPUs (AMD EPYC).", "Our DFT code, r²SCAN single point, 5 runs (9 atoms): from 18 s (250 k-points, light settings) to 31 s (250 k-points, spin-polarised, light settings) on 4 vCPUs (Intel Xeon), summing to 2.1 min.", "Our DFT code, r²SCAN relaxation (9 atoms, 275 k-points, 5 steps): 30 s on 4 vCPUs (Intel Xeon).", "Our DFT code, r²SCAN single point with band energies (9 atoms, 396 k-points, bands at 140 k-points): 15 s on 16 vCPUs (Intel Xeon).", "Our DFT code, r²SCAN single point with density of states (9 atoms, 128 k-points, 1,024-point k-mesh for the density of states): 30 s on 4 vCPUs (Intel Xeon).", "Our DFT code, r²SCAN+SOC single point with density of states (9 atoms, 128 k-points, 1,024-point k-mesh for the density of states): 33 s on 16 vCPUs (Intel Xeon).", "Together these used 26 vCPU-minutes."]}}